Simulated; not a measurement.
{"formula": "MgAg2Ga8", "space_group": "C2/m", "property": "orbital make-up of the electronic states", "method": {"name": "r²SCAN, with Löwdin's projections of the states", "program": "our DFT code", "known_error": "In our tests on 61 crystals, our DFT code and VASP agreed within 0.05 eV on a centre and 1 point on a share nine times in ten, but another choice of orbitals often changes a share by 10 to 60% of itself, and typically moves a centre by 0.1 eV, or by 0.3 for an early metal's d and 0.7 for a metal's p."}, "notes": ["Our DFT code projects the states on free atoms' orbitals, made orthogonal by Löwdin's method, and our own script averages over energy, so counts and shares are approximate.", "A shell's centre is the mean energy of the middle 80% of its filled states, over all its element's atoms, and its marks are the means around their 10% and 90% points. Its count includes its share of the bonds, so a formally empty shell has one too.", "Energies are from the Fermi level, and states are counted down to −12 eV, or −17 for Ga 4s and Ga 4p. A shell may have gaps between its marks, so its centre is a mean and needn't be a level. Weight in a distant band can pull a mark far out, and the centre too.", "Densities of states are of both spins, and are converged to about 5%, except beside narrow peaks and in dips. Those at the Fermi level are averaged over about 0.1 eV, so beside a steep edge they take in its tail.", "The rest of the states lies in shells that aren't named, such as most elements' outer s, or in no orbital, as between the atoms. Most metals' empty p shells aren't projected on, so their neighbours' counts and shares take in part of that weight."], "values": {"filled_shells": {"Ag 4d": {"electrons_per_atom": 9.8, "centre_eV": -5.39, "lower_mark_eV": -6.3, "upper_mark_eV": -4.3}, "Ga 4s": {"electrons_per_atom": 1.2, "centre_eV": -5.84, "lower_mark_eV": -9.8, "upper_mark_eV": -1.5}, "Ga 4p": {"electrons_per_atom": 2.1, "centre_eV": -3.58, "lower_mark_eV": -8.4, "upper_mark_eV": -0.6}}, "states_at_the_fermi_level_per_eV_per_atom": 0.31, "mean_states_per_eV_per_atom_in_ranges_from_the_fermi_level": {"−1.5 to 0 eV": 0.37, "−0.3 to 0 eV": 0.32, "0 to 0.3 eV": 0.33, "0 to 1.5 eV": 0.31}, "shares_at_the_fermi_level_percent": {"Ga 4p": 72, "Ga 4s": 17, "Ag 4d": 3, "the rest": 8}, "states_at_the_fermi_level_per_eV_per_atom_of_its_element": {"Ag 4d": 0.049, "Ga 4s": 0.074, "Ga 4p": 0.31}}, "structure": {"cell": {"a": 11.251, "b": 8.346, "c": 4.66, "beta": 100.79}, "sites": [["Mg", "2a", 0, 0, 0], ["Ag", "4i", 0.1327, 0, 0.5711], ["Ga", "4i", 0.2536, 0, 0.1288], ["Ga", "4i", 0.3748, 0, 0.6832], ["Ga", "8j", 0.065, 0.2952, 0.7771]], "relaxed_in": "r²SCAN", "starting_structure": "a calculated one from the Alexandria database"}, "ground_state": {"method": "r²SCAN", "program": "our DFT code", "energy_above_hull_meV_per_atom": 122, "magnetic_order": "none"}, "notes_on_the_results": {"notes": ["Within 1.5 eV of the Fermi level the density of states, per eV and atom and averaged over about 0.1 eV, is highest (0.43) at −1.05 eV. Within 1.5 eV of the Fermi level it is lowest (0.26) at +0.75 eV."]}, "run_times": {"this_property": ["Our DFT code, r²SCAN single point with density of states (11 atoms, 288 k-points, 1,400-point k-mesh for the density of states): 64 s on 16 vCPUs (Intel Xeon)."]}}